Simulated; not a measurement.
{"title": "InCH₃(g) → InCH₃*, on AlN(11-20)", "sort": "adsorption of a growth species", "process": "epitaxy on AlN from the vapour, or its doping, pretreatment or contamination", "equation": "InCH₃(g) → InCH₃*", "surface": "AlN(11-20): the unreconstructed a-plane. It is clean. In the equation, * marks a group on the surface.", "molecules": ["monomethylindium"], "series": [{"series": "adsorption of a growth species, as the reaction changes (crystal: AlN; face: (11-20); cover: none)", "what_changes": "the reaction", "here": "InCH₃(g) → InCH₃*"}, {"series": "adsorption of a growth species, as the crystal changes (reaction: InCH₃(g) → InCH₃*; face: (11-20); cover: none)", "what_changes": "the crystal", "here": "AlN"}, {"series": "adsorption of a growth species, as the face changes (reaction: InCH₃(g) → InCH₃*; crystal: AlN; cover: none)", "what_changes": "the face", "here": "(11-20)"}], "method": {"slab": "The slab has 5 atomic layers, and was built at the bulk's r²SCAN+rVV10 lattice constants. Its lowest layer is held, as is the underside's ending of H. The top's reconstruction and cover were chosen, and weren't tested against others. For this record DFT relaxed all but the 32 held atoms of the slab's 96 (Al₄₀N₄₀H₁₆), in a periodic cell of 10.75 by 9.95 Å at 90° (1.07 nm²) that is 25 Å high. Any DFT that went into making the slab beforehand, as for its lattice constants, was done in our DFT code, another plane-wave PAW code.", "dft": "Plane-wave PAW DFT in VASP 6.6.1, with a cutoff of 500 eV, a 2×2 mesh of k-points shifted from Γ by 0.5 and 0.5 of a step, Gaussian smearing of 0.02 eV and a dipole correction. Each gas is one molecule in a box, at the same cutoff. The PAW datasets are VASP's Al, C_GW_new, H_GW, In_d and N_GW_new, whose projectors are applied in real space on slabs. Structures were converged on r²SCAN+rVV10's own forces, to 0.03 eV/Å unless a doubt says otherwise, by our optimiser, in which a learned potential only chooses the next point. Each energy is then a single point from a fresh start, with its total moment held at a whole number. Where a closed shell on a slab had orbitals that polarise easily, or a narrow gap, a start with opposed moments was tried too, and a triplet if that won, if the gap was narrow or, in r²SCAN+rVV10, if one atom had filled and empty levels close together. A molecule with a small gap was tried at other total moments. Other methods began from r²SCAN+rVV10's moments, and on a slab kept an open shell's total. The lowest state is given, and that search can miss a lower one. The values in HSE06-D3(BJ), rev-vdW-DF2 and RPBE are such single points on r²SCAN+rVV10's structures, and not those methods' own minima or saddles. RPBE has no dispersion term, so can put a state that dispersion binds, as it does a large adsorbed molecule, far too high. Short launches in RPBE start each run, seed its spins, and print the charges of r²SCAN+rVV10's orbitals, which they then hold still. Their energies and forces, of which VASP can warn, aren't used.", "search": "Where a state's sites or forms were searched, that was done with the potential PET-MAD (PET-MAD-S 1.6, learned from r²SCAN without spin), with D3(BJ) added. DFT relaxed the lowest few, and its lowest is given, passing over any that were seen to have split or swapped atoms. A lower form may exist."}, "known_errors": ["This sort of step hasn't been checked against measurements. Where 17 of our saddles' energies from the gas were set against experiments, mostly for small molecules on silicon and metals, r²SCAN+rVV10 was off by 0.38 eV on average (70% of their mean size), and too low in 16. On the same structures the error was 0.30 eV (55%) in rev-vdW-DF2, 0.28 eV (51%) in RPBE. These checks, and any counts of repeated searches, are from calculations in our DFT code, another code. On our DFT code's structures for 81 cases, VASP's barriers and energies differed from that code's by a mean 0.016 eV in r²SCAN+rVV10 (1.4% of their mean size), by 0.009 eV or less in HSE06-D3(BJ) and RPBE (under 1%), and by 0.031 eV in rev-vdW-DF2 (3%). In the 38 quickest of 64 cases that were repeated whole, r²SCAN+rVV10's values differed by a median 0.013 eV (1%). But three of those searches ended with another path or site, and had values up to fourfold, or 1.5 eV, apart.", "In our DFT code, a finer k-mesh moved barriers and reaction energies by under 0.01 eV on average (under 1%), and by 0.17 eV at most.", "Energies are electronic ones, extrapolated to no smearing, with no zero-point, thermal or entropy terms and no spin–orbit coupling. They hold for this slab and coverage, and the slab's size wasn't varied for this case."], "values": [{"quantity": "adsorption energy", "definition": "The energy with the molecule in the lowest place that was found, less that of the surface and the molecule apart, so it's negative where it binds. No path from the gas was calculated.", "eV": {"r²SCAN+rVV10": -2.44, "HSE06-D3(BJ)": -2.5, "rev-vdW-DF2": -2.15, "RPBE": -1.2}, "agreement": "The slab's 3 methods with dispersion agree on the sign, and span 0.35 eV, or 14% of r²SCAN+rVV10's value. RPBE, without dispersion, has the same sign as r²SCAN+rVV10."}], "notes": ["HSE06-D3(BJ)'s exact exchange is on VASP's coarser grid (PRECFOCK = Fast). "], "states": {"about": "All of these are r²SCAN+rVV10's, unless a key names another method. An atom's number is its place in the cell, and a bonded neighbour is any atom within about 1.3 times the sum of the covalent radii, which at a saddle can be a mere contact. A slab's gap and edges are those of the whole thin slab at its k-points, surface states and underside included, so they aren't the material's own. Those points omit Γ, so they can overstate even the slab's gap, and serve only to compare states. Where a molecule has no bound empty level, its LUMO is a state of its box. The dipole is the whole cell's, and is positive where its positive end is on top. Bader's charges are from VASP's smooth valence density, in basins that critic2 found, and in tests lay up to 0.23 e from those of our DFT code (about 6% of Si's, and 10% of H's). ", "each": [{"state": "the surface", "formula": "Al₄₀N₄₀H₁₆", "forms_relaxed_by_dft": 1, "gap_eV": {"r²SCAN+rVV10": 4.02, "HSE06-D3(BJ)": 4.74}, "band_edges_from_the_vacuum_eV": {"r²SCAN+rVV10": {"highest_filled": -6.05, "lowest_empty": -2.03}, "HSE06-D3(BJ)": {"highest_filled": -6.54, "lowest_empty": -1.8}}, "dipole_e_Å": 0.79}, {"state": "InCH₃ in the gas", "formula": "InCH₃", "bonded_neighbours_Å": {"In1": "C2 2.24", "C2": "H4 1.10, H5 1.10, H3 1.10, In1 2.24"}, "bader_charges_e": {"In1": 0.51, "C2": -0.32}, "homo_lumo_gap_eV": {"r²SCAN+rVV10": 2.74, "HSE06-D3(BJ)": 3.21}}, {"state": "InCH₃ on the surface", "formula": "Al₄₀InCH₁₉N₄₀", "forms_relaxed_by_dft": 5, "bonded_neighbours_Å": {"In97": "N11 2.32, C98 2.41, Al13 2.78", "C98": "H101 1.10, H100 1.10, H99 1.11, Al9 2.11, In97 2.41"}, "bader_charges_e": {"In97": 0.54, "C98": -0.8}, "gap_eV": {"r²SCAN+rVV10": 2.89, "HSE06-D3(BJ)": 3.46}, "band_edges_from_the_vacuum_eV": {"r²SCAN+rVV10": {"highest_filled": -5.38, "lowest_empty": -2.48}, "HSE06-D3(BJ)": {"highest_filled": -5.66, "lowest_empty": -2.2}}, "dipole_e_Å": 0.98, "positions_Å": "Al9 0.80 4.95 13.53; N11 0.92 6.82 13.50; Al13 4.64 7.58 13.42; In97 2.63 6.52 15.03; C98 1.62 4.37 15.39; H99 1.37 3.36 14.98; H100 2.60 4.17 15.83; H101 0.90 4.55 16.20"}]}, "run_times": ["relaxations with the learned potential PET-MAD and D3(BJ) (101 atoms): 182 s on 8 vCPUs (Intel Xeon).", "r²SCAN+rVV10 relaxation in VASP, with the learned potential PET-MAD choosing the steps, 6 runs (96 to 101 atoms): 347 to 1,184 s each on 32 vCPUs (AMD EPYC, Intel Xeon).", "r²SCAN+rVV10 single point in VASP, after a rough start in RPBE, 6 runs (96 to 101 atoms): 206 to 306 s each on 32 vCPUs (AMD EPYC, Intel Xeon).", "rev-vdW-DF2 single point in VASP, after a rough start in RPBE, 2 runs (96 to 101 atoms): 219 to 281 s each on 16 vCPUs (AMD EPYC).", "RPBE single point in VASP, after a rough start in RPBE, 2 runs (96 to 101 atoms): 149 to 181 s each on 16 vCPUs (AMD EPYC, Intel Xeon).", "HSE06-D3(BJ) single point in VASP, after a rough start in RPBE, 2 runs (96 to 101 atoms): 1,059 to 1,497 s each on 32 vCPUs (AMD EPYC).", "r²SCAN+rVV10 relaxation of a molecule in VASP, with the learned potential PET-MAD choosing the steps (5 atoms): 297 s on 8 vCPUs (Intel Xeon).", "r²SCAN+rVV10 single point of a molecule in VASP, after a rough start in RPBE (5 atoms): 162 s on 8 vCPUs (AMD EPYC).", "rev-vdW-DF2 single point of a molecule in VASP, after a rough start in RPBE (5 atoms): 130 s on 8 vCPUs (AMD EPYC).", "RPBE single point of a molecule in VASP, after a rough start in RPBE (5 atoms): 64 s on 8 vCPUs (AMD EPYC).", "HSE06-D3(BJ) single point of a molecule in VASP, after a rough start in RPBE (5 atoms): 86 s on 8 vCPUs (AMD EPYC)."]}